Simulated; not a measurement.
{"layers_of": "NO", "formula": "NO", "series": "Only the coverage changes.", "face": "Pt(111)", "about": "Part of a network of reactions for the thermal atomic layer deposition of Pt on itself. The slab was cut from the crystal at rev-vdW-DF2's lattice (a = 3.954 Å), and is 6.8 Å thick, with its lowest 50% of atoms held. In rev-vdW-DF2's tests of this slab with Cl, CO and an adatom, a finer k-mesh than the energies' moved an energy of adsorption by up to 0.02 eV (1.5%), a wider cell (where the site was the same) by 0.03 eV (1.7%), and more held layers by 0.04 eV (2.7%), where the percentages are of those energies' mean size.", "method": "Plane-wave PAW DFT in our DFT code. rev-vdW-DF2 made the structures and vibrations, from starts that learned potentials proposed, and r²SCAN+rVV10, optB88-vdW and RPBE are single points on those structures. optB88-vdW is close kin to rev-vdW-DF2, so their agreement shows little. RPBE has no dispersion, so it binds large fragments too weakly, to the slab and to each other. A star marks what is adsorbed. Energies are electronic, with no zero-point energy unless they say so. PET-MAD ran with D3 dispersion. The slab is Pt76, with its lowest 38 atoms held, in a cell of 1.29 nm² by 22.5 Å, with a dipole correction. Its k-mesh is 2×2 shifted for structures and 3×3 shifted for energies, which are extrapolated from a Gaussian smearing of 0.2 eV. Each energy had a search for lower electronic states. rev-vdW-DF2's also tested for a magnet, and the other methods have spin only where it found one. Each layer is the lowest that was found with every copy whole and touching the slab, and with no atom of the slab over about 1.8 Å from its site. It has to repeat with the cell, so an order that doesn't fit is missed. Copies may not come within bonding distance, of about 1.25 single bonds, except by metal, Si or B atoms, or as bare P. Nothing here tests a layer against breaking up, or against a compound of the film.", "known_errors": ["Against 9 binding energies of H, O and small molecules on Ru, Rh and Ir, derived from measurements, the mean absolute error was 0.33 eV (29% of the mean size) in rev-vdW-DF2, 0.49 (43%) in r²SCAN+rVV10, 0.33 (29%) in optB88-vdW and 0.29 (25%) in RPBE. In rev-vdW-DF2, all of them were too strong. RPBE's error is mostly that of NH₃ and two alkanes, which it binds too weakly or not at all. In rev-vdW-DF2, 7 differences between them of over 0.2 eV (0.61 on average) were 25% off, and 100% had the right sign. So rev-vdW-DF2 missed our pass mark (0.2 eV and 25%, with differences under 50% off and 85% right in sign). Trends between faces are barely tested. No measured case had a halogen, a precursor or a large ligand, or was on Mo or a compound.", "Against the 7 densest layers seen in vacuum on Ru and Rh, the mean absolute error was 0.10 of a layer (17% of the mean size) in rev-vdW-DF2, 0.14 (23%) in r²SCAN+rVV10, 0.10 (17%) in optB88-vdW and 0.08 (14%) in RPBE. Ours end where one more molecule binds by under 30 kT, partly at assumed temperatures, and Cl's and Br's were 56% and 31% too dense in rev-vdW-DF2, though slow sticking may limit the measured ones. Against 2 measured falls of binding with coverage on Ru, the mean absolute error was 0.18 eV (41% of the mean size) in rev-vdW-DF2, 0.15 (34%) in r²SCAN+rVV10, 0.18 (40%) in optB88-vdW and 0.07 (16%) in RPBE. So rev-vdW-DF2 met our pass mark (20% in the layers, and 0.2 eV and 50% in the falls). No measured case was of a large ligand, or on Mo or a compound.", "For 42 random fragments and faces, a search twice as long from another seed differed by 0.010 eV a copy on average over 216 counts (4% of their mean change with coverage), and 0.24 at worst, where no atom of the slab had moved by over 0.8 Å. Where one had, it was 0.037 eV a copy on average over 69 counts (11% of their mean change with coverage), and 0.23 at worst.", "In 54 random cases with no spin in the narrower cells, VASP's r²SCAN+rVV10 gave the changes in a copy's mean energy with coverage within 0.011 eV of this program's on average (2.4% of their mean size), and 0.05 eV at worst."], "search": "At each count the learned potential PET-MAD began 64 to 96 relaxations, of ordered and random arrangements and of changes to the lowest. Another learned potential also ranked the lowest, with short anneals. DFT relaxed up to 4 of each count, and a lower one may exist.", "reaction": "NO(g) → NO*", "how_to_read": "A further copy's energy is the mean for those added since the row before. Structures have z from the clean slab's highest atom. Only the last listed copy vibrates, with everything else still, and it needn't be a typical one.", "clean_face_in_rev-vdW-DF2": {"sides_Å": [[12.19, 0.0], [-6.09, 10.55]], "repeats_of_its_smallest_cell": 19, "work_function_eV": 5.95, "highest_atoms_Å": "Pt -1.60 6.85 -2.30; Pt -1.92 9.63 -2.30; Pt 1.61 0.18 -2.30; Pt 1.29 2.96 -2.30; Pt 0.96 5.74 -2.30; Pt 0.64 8.51 -2.30; Pt 3.85 1.85 -2.30; Pt 3.53 4.63 -2.30; Pt 3.21 7.40 -2.30; Pt 2.89 10.18 -2.30; Pt 6.42 0.74 -2.30; Pt 6.10 3.52 -2.30; Pt 5.78 6.29 -2.30; Pt 5.45 9.07 -2.30; Pt 8.66 2.40 -2.30; Pt 8.34 5.18 -2.30; Pt -4.17 7.96 -2.30; Pt 11.23 1.29 -2.30; Pt -1.28 4.07 -2.30; Pt -3.20 6.67 0.00; Pt -3.52 9.45 0.00; Pt 0.01 0.00 0.00; Pt -0.31 2.78 0.00; Pt -0.63 5.56 0.00; Pt -0.96 8.34 0.00; Pt 2.25 1.67 0.00; Pt 1.93 4.45 0.00; Pt 1.61 7.23 0.00; Pt 1.29 10.01 0.00; Pt 4.82 0.56 0.00; Pt 4.50 3.34 0.00; Pt 4.18 6.12 0.00; Pt 3.86 8.89 0.00; Pt 7.06 2.23 0.00; Pt 6.74 5.01 0.00; Pt 6.42 7.78 0.00; Pt 9.63 1.12 0.00; Pt 9.31 3.89 0.00"}, "layers": [{"copies": 1, "per_nm²": 0.8, "each_further_copy_eV": {"rev-vdW-DF2": -2.07, "r²SCAN+rVV10": -2.18, "optB88-vdW": -1.98, "RPBE": -1.37, "range": "0.81 eV, 43% of their mean size (0.20 eV without RPBE)", "signs": "agree"}, "in_rev-vdW-DF2": {"copies_by_their_bonds": {"N to 3 Pt": 1}, "bonds_to_the_slab_Å": {"N–Pt": "2.07"}, "mean_bader_charge_e": -0.38, "work_function_eV": 6.0, "largest_move_of_a_slab_atom_Å": 0.13, "the_last_copy's_wavenumbers_cm-1": "164 164 308 420 422 1480", "structure_Å": "N 2.25 8.71 1.31; O 2.25 8.71 2.51"}}, {"copies": 3, "per_nm²": 2.3, "each_further_copy_eV": {"rev-vdW-DF2": -1.98, "r²SCAN+rVV10": -2.06, "optB88-vdW": -1.9, "RPBE": -1.31, "range": "0.75 eV, 41% of their mean size (0.16 eV without RPBE)", "signs": "agree"}, "mean_of_all_copies_eV": {"rev-vdW-DF2": -2.01, "r²SCAN+rVV10": -2.1, "optB88-vdW": -1.93, "RPBE": -1.33}, "in_rev-vdW-DF2": {"copies_by_their_bonds": {"N to 3 Pt": 3}, "bonds_to_the_slab_Å": {"N–Pt": "2.06 to 2.08"}, "to_the_nearest_other_copy_Å": "5.61", "mean_bader_charge_e": -0.37, "work_function_eV": 6.11, "largest_move_of_a_slab_atom_Å": 0.12, "the_last_copy's_wavenumbers_cm-1": "158 163 311 409 430 1491", "structure_Å": "N 7.38 6.47 1.33; O 7.39 6.45 2.53; N 0.66 1.49 1.33; O 0.67 1.51 2.53; N 2.24 8.71 1.33; O 2.21 8.72 2.54"}}, {"copies": 6, "per_nm²": 4.7, "each_further_copy_eV": {"rev-vdW-DF2": -1.75, "r²SCAN+rVV10": -1.78, "optB88-vdW": -1.66, "RPBE": -1.05, "range": "0.73 eV, 47% of their mean size (0.12 eV without RPBE)", "signs": "agree"}, "mean_of_all_copies_eV": {"rev-vdW-DF2": -1.88, "r²SCAN+rVV10": -1.94, "optB88-vdW": -1.79, "RPBE": -1.19}, "in_rev-vdW-DF2": {"copies_by_their_bonds": {"N to 3 Pt": 6}, "bonds_to_the_slab_Å": {"N–Pt": "2.06 to 2.10"}, "to_the_nearest_other_copy_Å": "4.23 to 4.24", "mean_bader_charge_e": -0.35, "work_function_eV": 6.16, "largest_move_of_a_slab_atom_Å": 0.13, "the_last_copy's_wavenumbers_cm-1": "139 145 292 395 419 1524", "structure_Å": "N 7.38 6.48 1.34; O 7.40 6.44 2.54; N 0.65 1.48 1.34; O 0.66 1.51 2.54; N 2.25 8.70 1.34; O 2.21 8.70 2.54; N -1.94 9.62 1.38; O -1.97 9.60 2.57; N 3.54 4.64 1.38; O 3.53 4.67 2.57; N 8.67 2.39 1.38; O 8.71 2.38 2.57"}}, {"copies": 9, "per_nm²": 7.0, "each_further_copy_eV": {"rev-vdW-DF2": -1.47, "r²SCAN+rVV10": -1.54, "optB88-vdW": -1.41, "RPBE": -0.74, "range": "0.80 eV, 62% of their mean size (0.13 eV without RPBE)", "signs": "agree"}, "mean_of_all_copies_eV": {"rev-vdW-DF2": -1.74, "r²SCAN+rVV10": -1.81, "optB88-vdW": -1.66, "RPBE": -1.04}, "in_rev-vdW-DF2": {"copies_by_their_bonds": {"N to 3 Pt": 6, "N to 2 Pt": 2, "N to 1 Pt": 1}, "bonds_to_the_slab_Å": {"N–Pt": "1.97 to 2.22"}, "to_the_nearest_other_copy_Å": "2.90 to 3.35", "mean_bader_charge_e": -0.31, "work_function_eV": 6.01, "largest_move_of_a_slab_atom_Å": 0.24, "the_last_copy_is_bonded": "N to 3 Pt", "the_last_copy's_wavenumbers_cm-1": "162 181 305 440 476 1474", "structure_Å": "N 10.20 2.58 1.37; O 10.14 2.49 2.57; N 7.71 7.17 1.56; O 7.76 7.08 2.74; N 2.67 5.84 1.34; O 2.65 5.87 2.54; N 2.53 9.30 1.56; O 2.48 9.21 2.73; N -2.72 10.81 1.36; O -2.76 10.72 2.56; N 4.39 3.42 2.17; O 4.89 2.68 2.92; N 0.66 1.40 1.41; O 0.67 1.36 2.61; N -0.14 7.04 1.35; O -0.11 7.08 2.55; N 7.54 3.78 1.35; O 7.53 3.82 2.55"}}, {"copies": 12, "per_nm²": 9.3, "each_further_copy_eV": {"rev-vdW-DF2": -1.38, "r²SCAN+rVV10": -1.38, "optB88-vdW": -1.37, "RPBE": -0.66, "range": "0.72 eV, 60% of their mean size (0.01 eV without RPBE)", "signs": "agree"}, "mean_of_all_copies_eV": {"rev-vdW-DF2": -1.65, "r²SCAN+rVV10": -1.7, "optB88-vdW": -1.59, "RPBE": -0.95}, "in_rev-vdW-DF2": {"copies_by_their_bonds": {"N to 3 Pt": 7, "N to 1 Pt": 4, "N to 2 Pt": 1}, "bonds_to_the_slab_Å": {"N–Pt": "1.95 to 2.19"}, "to_the_nearest_other_copy_Å": "2.76 to 3.12", "mean_bader_charge_e": -0.27, "work_function_eV": 5.9, "largest_move_of_a_slab_atom_Å": 0.25, "the_last_copy_is_bonded": "N to 1 Pt", "the_last_copy's_wavenumbers_cm-1": "108 118 150 288 458 1663", "structure_Å": "N 0.13 -0.07 2.15; O -0.76 -0.12 2.90; N 4.87 7.53 1.34; O 4.87 7.51 2.55; N 10.31 2.44 1.33; O 10.25 2.42 2.54; N 2.18 8.73 1.38; O 2.23 8.71 2.59; N -1.08 8.43 2.16; O -0.47 7.81 2.93; N -4.13 7.96 1.43; O -4.13 7.98 2.63; N 7.21 1.07 1.58; O 7.35 1.13 2.75; N -2.11 5.38 1.35; O -2.08 5.37 2.55; N 3.20 0.41 1.32; O 3.23 0.38 2.52; N 6.74 5.12 2.19; O 7.37 4.48 2.93; N 2.47 5.73 1.40; O 2.50 5.73 2.59; N 4.38 3.42 2.18; O 4.79 2.62 2.93"}}, {"copies": 15, "per_nm²": 11.7, "each_further_copy_eV": {"rev-vdW-DF2": -0.79, "r²SCAN+rVV10": -0.75, "optB88-vdW": -0.83, "RPBE": 0.03, "range": "0.86 eV, 143% of their mean size (0.08 eV without RPBE)", "signs": "too near zero to tell"}, "mean_of_all_copies_eV": {"rev-vdW-DF2": -1.48, "r²SCAN+rVV10": -1.51, "optB88-vdW": -1.44, "RPBE": -0.75}, "in_rev-vdW-DF2": {"copies_by_their_bonds": {"N to 1 Pt": 8, "N to 3 Pt": 7}, "bonds_to_the_slab_Å": {"N–Pt": "1.94 to 2.16"}, "to_the_nearest_other_copy_Å": "2.38 to 2.85", "mean_bader_charge_e": -0.23, "work_function_eV": 5.72, "largest_move_of_a_slab_atom_Å": 0.6, "the_last_copy_is_bonded": "N to 1 Pt", "the_last_copy's_wavenumbers_cm-1": "119 171 236 242 462 1681", "structure_Å": "N 2.32 1.88 2.08; O 1.43 2.02 2.83; N 5.21 1.84 1.40; O 4.95 1.80 2.58; N -0.68 8.23 2.13; O -1.47 8.04 2.98; N -4.31 7.85 1.45; O -4.44 7.60 2.62; N 5.99 10.51 2.19; O 5.02 10.41 2.84; N 1.20 9.90 2.17; O 2.14 9.75 2.86; N 3.58 4.60 1.40; O 3.56 4.59 2.60; N 7.74 2.47 2.51; O 7.39 1.79 3.37; N -2.37 5.40 1.30; O -2.38 5.38 2.51; N 0.37 4.35 1.29; O 0.35 4.40 2.49; N 6.59 5.30 2.07; O 6.45 4.55 2.95; N 1.39 7.01 2.07; O 2.20 7.08 2.91; N 4.76 7.65 1.30; O 4.81 7.63 2.51; N 10.27 2.45 1.31; O 10.29 2.49 2.52; N -3.08 10.20 2.54; O -3.80 9.94 3.41"}}, {"copies": 16, "per_nm²": 12.4, "each_further_copy_eV": {"rev-vdW-DF2": -0.58, "r²SCAN+rVV10": -0.5, "optB88-vdW": -0.51, "RPBE": 0.34, "range": "0.92 eV, 191% of their mean size (0.08 eV without RPBE)", "signs": "differ, but only by RPBE's"}, "mean_of_all_copies_eV": {"rev-vdW-DF2": -1.43, "r²SCAN+rVV10": -1.45, "optB88-vdW": -1.38, "RPBE": -0.68}, "in_rev-vdW-DF2": {"copies_by_their_bonds": {"N to 3 Pt": 8, "N to 1 Pt": 7, "no bond to the slab": 1}, "bonds_to_the_slab_Å": {"N–Pt": "1.95 to 2.16"}, "to_the_nearest_other_copy_Å": "2.16 to 2.75", "mean_bader_charge_e": -0.23, "work_function_eV": 5.73, "largest_move_of_a_slab_atom_Å": 0.66, "the_last_copy_is_bonded": "no bond to the slab", "the_last_copy's_wavenumbers_cm-1": "120 123 178 351 392 1726", "structure_Å": "N 2.40 1.63 2.06; O 1.68 2.03 2.90; N 5.22 1.93 1.34; O 4.97 1.91 2.53; N -1.12 8.47 2.11; O -1.17 7.63 2.93; N -4.19 7.92 1.43; O -4.25 7.73 2.62; N 5.90 10.68 2.12; O 6.24 9.93 2.95; N 0.29 10.07 2.58; O 0.87 9.77 3.55; N 3.54 4.61 1.41; O 3.51 4.58 2.61; N 7.78 2.65 2.42; O 7.34 2.15 3.37; N -2.36 5.37 1.30; O -2.41 5.31 2.50; N 0.39 4.33 1.32; O 0.38 4.36 2.52; N 6.92 4.93 2.10; O 6.15 5.26 2.92; N 1.60 6.93 2.18; O 2.18 7.51 3.01; N 4.84 7.61 1.33; O 4.85 7.62 2.54; N 10.33 2.47 1.27; O 10.35 2.47 2.48; N 3.03 10.17 1.48; O 3.30 10.22 2.65; N -2.78 10.30 2.59; O -3.30 9.93 3.55"}}, {"copies": 17, "per_nm²": 13.2, "each_further_copy_eV": {"rev-vdW-DF2": 1.22, "r²SCAN+rVV10": 1.09, "optB88-vdW": 1.36, "RPBE": 2.76, "range": "1.67 eV, 104% of their mean size (0.27 eV without RPBE)", "signs": "agree"}, "mean_of_all_copies_eV": {"rev-vdW-DF2": -1.27, "r²SCAN+rVV10": -1.3, "optB88-vdW": -1.22, "RPBE": -0.48}, "in_rev-vdW-DF2": {"copies_by_their_bonds": {"N to 3 Pt": 10, "N to 1 Pt": 7}, "bonds_to_the_slab_Å": {"N–Pt": "1.95 to 2.22"}, "to_the_nearest_other_copy_Å": "2.05 to 2.69", "mean_bader_charge_e": -0.25, "work_function_eV": 5.87, "largest_move_of_a_slab_atom_Å": 0.78, "the_last_copy_is_bonded": "N to 1 Pt", "the_last_copy's_wavenumbers_cm-1": "92 145 174 277 488 1696", "structure_Å": "N 7.38 6.32 1.39; O 7.59 6.14 2.57; N 5.44 2.09 1.32; O 5.46 2.06 2.52; N 2.86 3.10 1.42; O 2.98 2.90 2.60; N 1.47 5.26 2.55; O 2.26 5.25 3.39; N 7.80 3.50 1.37; O 7.80 3.49 2.57; N 3.33 7.70 1.44; O 3.18 7.97 2.62; N 5.95 8.53 2.56; O 6.76 8.44 3.40; N -2.04 5.23 1.33; O -2.06 5.28 2.53; N 2.91 0.29 1.32; O 2.95 0.28 2.52; N -0.35 2.87 2.16; O 0.08 3.53 3.02; N -0.39 9.89 1.33; O -0.61 9.85 2.52; N 2.19 10.17 2.39; O 1.60 10.54 3.32; N -0.35 0.03 2.13; O 0.29 0.63 2.92; N 9.88 0.88 2.12; O 9.83 1.71 2.95; N -2.64 8.09 1.30; O -2.62 8.06 2.50; N 0.18 7.16 1.25; O 0.13 7.21 2.46; N 4.75 5.29 2.60; O 5.00 5.99 3.49"}}, {"copies": 19, "per_nm²": 14.8, "each_further_copy_eV": {"rev-vdW-DF2": 1.2, "r²SCAN+rVV10": 0.74, "optB88-vdW": 1.86, "RPBE": 3.2, "range": "2.46 eV, 141% of their mean size (1.12 eV without RPBE)", "signs": "agree"}, "mean_of_all_copies_eV": {"rev-vdW-DF2": -1.01, "r²SCAN+rVV10": -1.08, "optB88-vdW": -0.89, "RPBE": -0.09}, "in_rev-vdW-DF2": {"copies_by_their_bonds": {"N to 3 Pt": 19}, "bonds_to_the_slab_Å": {"N–Pt": "2.07"}, "to_the_nearest_other_copy_Å": "2.79 to 2.80", "mean_bader_charge_e": -0.38, "work_function_eV": 6.68, "largest_move_of_a_slab_atom_Å": 0.08, "the_last_copy's_wavenumbers_cm-1": "238 239 331 595 595 1507", "structure_Å": "N -2.57 8.15 1.37; O -2.57 8.15 2.58; N 0.32 4.26 1.37; O 0.32 4.26 2.57; N 2.25 8.71 1.37; O 2.25 8.71 2.57; N 2.57 5.93 1.37; O 2.57 5.93 2.57; N -0.32 9.82 1.37; O -0.32 9.82 2.57; N -2.24 5.37 1.37; O -2.24 5.37 2.58; N 8.02 0.93 1.37; O 8.02 0.93 2.58; N 2.89 3.15 1.37; O 2.89 3.15 2.58; N 4.81 7.60 1.37; O 4.81 7.60 2.58; N 7.38 6.49 1.37; O 7.38 6.49 2.58; N 10.26 2.60 1.37; O 10.26 2.60 2.58; N 3.21 0.38 1.37; O 3.21 0.38 2.58; N 0.64 1.49 1.37; O 0.64 1.49 2.58; N 5.45 2.04 1.37; O 5.45 2.04 2.58; N 7.70 3.71 1.37; O 7.70 3.71 2.58; N 4.49 10.37 1.37; O 4.49 10.37 2.57; N -5.13 9.26 1.37; O -5.13 9.26 2.58; N 5.13 4.82 1.37; O 5.13 4.82 2.58; N 0.00 7.04 1.38; O 0.00 7.04 2.58"}}], "denser_layers": "With 20 copies PET-MAD's relaxations left no such layer: a copy rose out of contact with the slab (29 starts); two copies came within bonding distance (3 starts). DFT didn't try that count. Beyond 16 in the cell further copies are unbound against NO(g) in every method, so those rows are forced packings. A real layer may saturate well before that.", "whether_the_methods_agree_on_further_copies": {"margin_eV": 0.05, "on_each_member's_sign": {"agree": 7, "disagree": 1, "too_close_to_tell": 1}, "on_each_pair's_order": {"agree": 34, "disagree": 1, "too_close_to_tell": 1}}, "run_times": ["a search for a fragment's layers with the learned potential PET-MAD (126 atoms): 3,317 s on 16 vCPUs (AMD EPYC).", "anneals by molecular dynamics, and relaxations with a learned potential, and not DFT, 9 runs (78 to 114 atoms): 74 to 132 s each on one shared H100.", "relaxations with a learned potential, and not DFT, 9 runs (78 to 114 atoms): 1 to 3 s each on one shared H100.", "rev-vdW-DF2 relaxation of a slab in our DFT code, 35 runs (76 to 114 atoms): 63 to 454 s each on 16 vCPUs (AMD EPYC, Intel Xeon).", "rev-vdW-DF2 single point on a slab in our DFT code, with a search for lower electronic states, 11 runs (76 to 114 atoms): 46 to 1,721 s each on 16 vCPUs (AMD EPYC, Intel Xeon).", "r²SCAN+rVV10 single point on a slab in our DFT code, with a search for lower electronic states, 10 runs (76 to 114 atoms): 208 to 527 s each on 16 vCPUs (AMD EPYC, Intel Xeon).", "optB88-vdW single point on a slab in our DFT code, with a search for lower electronic states, 10 runs (76 to 114 atoms): 71 to 155 s each on 16 vCPUs (AMD EPYC, Intel Xeon).", "RPBE single point on a slab in our DFT code, with a search for lower electronic states, 10 runs (76 to 114 atoms): 43 to 193 s each on 16 vCPUs (AMD EPYC, Intel Xeon).", "rev-vdW-DF2 force constants of an adsorbate by finite differences in our DFT code, 9 runs (78 to 114 atoms): 247 to 802 s each on 16 vCPUs (AMD EPYC, Intel Xeon)."]}